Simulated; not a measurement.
{"formula": "NbS3Br", "space_group": "C2/m", "property": "band gap", "method": {"name": "HSE06, without phonons or spin–orbit coupling", "program": "dft", "known_error": "In our tests HSE06 closed several narrow gaps, of up to 0.3 eV, and an optical one of 0.75 eV. A zero can also be false where the real crystal has a lower symmetry."}, "notes": ["The calculation keeps the crystal's symmetry, so it could miss a gap that needs orbitals or charges to order, or atoms to pair."], "caution": "The crystal's structure or ground state is in some doubt; see the notes after the results.", "values": {"band_gap_eV": 0.0}, "structure": {"cell": {"a": 14.698, "b": 3.438, "c": 8.909, "beta": 103.62}, "sites": [["Nb", "4i", 0.1768, 0, 0.3092], ["S", "4i", 0.2355, 0, 0.8183], ["S", "4i", 0.3379, 0, 0.4963], ["S", "4i", 0.3786, 0, 0.8979], ["Br", "4i", -0.0092, 0, 0.2777]], "relaxed_in": "r²SCAN+rVV10", "starting_structure": "a calculated one from the Alexandria database"}, "ground_state": {"method": "r²SCAN+rVV10", "program": "dft", "energy_above_hull_meV_per_atom": 39, "band_gap_eV": 0.0, "magnetic_order": "none"}, "notes_on_the_results": {"notes": ["The remaining notes are on the crystal's structure and ground state.", "The crystal's relaxation moved far from the starting structure."]}, "run_times": {"this_property": ["HSE06 single point with band energies (10 atoms, 81 k-points, bands at 6 k-points): 30 s on 16 vCPUs (Intel Xeon).", "HSE06 single point (10 atoms, 81 k-points): 44 s on 16 vCPUs (Intel Xeon).", "Together these used 20 vCPU-minutes."]}}